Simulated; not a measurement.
{"formula": "Ca2Ni3IrSi4", "space_group": "P-4m2", "property": "plasma frequency and Fermi velocity", "method": {"name": "r²SCAN", "program": "The DFT code and BoltzTraP2 26.3.1", "known_error": "In our tests on 28 metals, its plasma frequencies missed the measured ones by 13% in the median and were mostly too high, most of all in the magnets Fe and FeSn, at 1.7 and 2.6 times the measured."}, "notes": ["BoltzTraP2 interpolated the bands from 355 irreducible k-points. The sums over the Fermi surface are at 300 K, without spin–orbit coupling. The plasma frequency is Drude's, unscreened. All electrons are taken to have one mean free path λ, which isn't calculated. Correlations that make electrons heavier are left out."], "values": {"plasma_frequency_eV": 4.35, "rms_fermi_velocity_1e5_m_per_s": 5.51, "resistivity_times_mean_free_path_1e-16_ohm_m2": 14.9, "lowest_plasma_frequency_eV": 2.45, "highest_plasma_frequency_eV": 5.04, "resistivity_times_mean_free_path_along_best_axis_1e-16_ohm_m2": 11.0, "resistivity_times_mean_free_path_along_worst_axis_1e-16_ohm_m2": 50.6}, "structure": {"cell": {"a": 3.925, "c": 9.883}, "sites": [["Ca", "2g", 0, 0.5, 0.2589], ["Ni", "1a", 0, 0, 0], ["Ni", "2g", 0, 0.5, 0.626], ["Ir", "1b", 0.5, 0.5, 0], ["Si", "1c", 0.5, 0.5, 0.5], ["Si", "1d", 0, 0, 0.5], ["Si", "2g", 0, 0.5, 0.8646]], "relaxed_in": "r²SCAN", "starting_structure": "a calculated one from the Alexandria database"}, "ground_state": {"method": "r²SCAN", "program": "dft", "energy_above_hull_meV_per_atom": 10, "magnetic_order": "none"}, "notes_on_the_results": {"notes": ["The plasma frequency is 5.04 eV in the ab plane and 2.45 along c, with a root mean square of 4.35. On their own k-mesh, these sums have 0.36 states per eV and atom at the Fermi level.", "The resistivity times λ is 11.0 × 10⁻¹⁶ Ω m² in the ab plane and 50.6 along c, with a harmonic mean of 14.9."]}, "run_times": {"this_property": ["r²SCAN single point with band energies (10 atoms, 294 k-points, bands at 60 k-points): 24 s on 4 vCPUs (AMD EPYC).", "r²SCAN single point with band energies, 4 runs (10 atoms, 294 k-points): from 15 s (bands at 140 k-points) to 37 s (bands at 320 k-points) on 16 vCPUs (AMD EPYC), summing to 96 s.", "BoltzTraP2, band interpolation and Boltzmann transport, 3 runs (10 atoms): from 4 s (7 bands, 60 irreducible k-points) to 8 s (8 bands, 355 irreducible k-points) on 4 vCPUs (Intel Xeon), summing to 16 s.", "Together these used 28 vCPU-minutes."]}}